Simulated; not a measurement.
{"formula": "Ag2AuPS4", "space_group": "Fmm2", "property": "relaxed structure and formation energy", "method": {"name": "r²SCAN", "program": "dft", "known_error": "On compounds other than oxides and halides in our tests, it missed measured formation enthalpies by 0.06 eV per atom and volumes by 1.6% on average. Its competing phases and elements may have used any of our builds. Put on one zero, their energies agreed within 0.13 meV per atom in nine of ten, but about one magnetic run in fifty ended in another state."}, "notes": ["A learned potential took the relaxation's first steps, and DFT finished it. No distortion of lower symmetry was looked for, except any that an order of spins or orbitals brings, so the crystal may be unstable against one.", "The values with spin–orbit coupling rest on a further run, with no atom moved. All the others leave it out.", "The hull is built from a list of measured and predicted phases of these elements, in the same method. Most of those were relaxed by a learned potential and then loosely by DFT, which in a few left the potential's cell as it was.", "In our tests the cohesive energies of 22 transition metals missed by 0.4 eV per atom on average, and a compound carries its elements' errors in proportion.", "A label such as S1 counts that element's sites, in the structure's order.", "The formation energy is relative to fcc Ag, fcc Au, black P (measured enthalpies usually start from red P or else from white P, which lies higher) and orthorhombic S₈.", "Our list of phases has no other structure of this formula, so none was compared.", "r²SCAN puts Cu's and Ag's filled d levels too high, so such a compound's gap is typically 0.6 to 1.1 eV too narrow, and can close."], "structure": {"cell": {"a": 7.624, "b": 8.715, "c": 10.742}, "sites": [["Ag", "8b", 0.25, 0.25, 0], ["Au", "4a", 0, 0, 0.1752], ["P", "4a", 0, 0, 0.7515], ["S", "8c", 0, 0.2011, 0.8431], ["S", "8d", 0.2063, 0, 0.6175]], "relaxed_in": "r²SCAN", "before_relaxation": {"source": "a calculated one from the Alexandria database", "space_group": "Fmm2", "cell": {"a": 7.683, "b": 8.739, "c": 10.867}, "sites": [["Ag", "8b", 0.25, 0.25, 0], ["Au", "4a", 0, 0, 0.1805], ["P", "4a", 0, 0, 0.7537], ["S", "8c", 0, 0.2018, 0.8451], ["S", "8d", 0.2063, 0, 0.6203]]}}, "values": {"formation_energy_eV_per_atom": -0.177, "energy_above_hull_meV_per_atom": 59, "cohesive_energy_eV_per_atom": 3.22, "band_gap_eV": 1.37, "gap_is_direct": false, "least_direct_gap_eV": 1.74, "density_g_per_cm3": 5.32, "volume_Å3_per_atom": 22.3, "magnetic_order": "none", "formation_energy_with_spin_orbit_eV_per_atom": -0.169, "band_gap_with_spin_orbit_eV": 1.37, "least_direct_gap_with_spin_orbit_eV": 1.74, "dimensions_of_bonding": 3, "is_polar": true, "nearest_neighbours_Å": {"P–S": 2.01, "Au–S": 2.32, "Ag–S": 2.54}, "neighbours": {"Ag": "4 S (2 at 2.54 and 2 at 2.58 Å) [AgS₄ tetrahedron, angles 98 to 120°]", "Au": "4 S (2 at 2.32 and 2 at 3.17 Å, the nearest two 149° apart) [AuS₄, with angles of 99, 111 and 149°]", "P": "4 S (2 at 2.01 and 2 at 2.13 Å)", "S1": "1 P at 2.01 Å, 2 Ag at 2.58 Å and 1 Au at 3.17 Å", "S2": "1 P at 2.13 Å, 1 Au at 2.32 Å and 2 Ag at 2.54 Å"}, "shortest_distances_of_other_pairs_Å": {"Ag–Au": 3.45, "Ag–Ag": 3.81}, "lowest_mixture_of_other_formulas": [{"formula": "Ag3PS4", "space_group": "Pmn2_1", "share_of_atoms": 0.4, "formation_energy_eV_per_atom": -0.266, "structure_is_from": "the Materials Project"}, {"formula": "Ag2PS3", "space_group": "P2_12_12_1", "share_of_atoms": 0.3, "formation_energy_eV_per_atom": -0.266, "structure_is_from": "the Materials Project"}, {"formula": "Au2S", "space_group": "Pn-3m", "share_of_atoms": 0.15, "formation_energy_eV_per_atom": -0.112, "structure_is_from": "the Materials Project"}, {"formula": "AuPS4", "space_group": "P-1", "share_of_atoms": 0.15, "formation_energy_eV_per_atom": -0.216, "structure_is_from": "the Materials Project"}], "energy_above_that_mixture_meV_per_atom": 59}, "notes_on_the_results": {"notes": ["Through its 4 S, Ag shares corners with 4 Ag (Ag–S–Ag 95 to 118°), 4 Au and 4 P. Through its 4 S, Au shares corners with 8 Ag and 4 P. Through its 4 S, P shares corners with 8 Ag and 4 Au.", "No moments survive from a start with parallel spins.", "The band gap is indirect, from the zone-boundary point k = (1, 0, 0) to Γ. The least direct gap lies at Γ. Here k is in the reciprocal axes of the conventional cell."]}, "run_times": {"relaxation_and_ground_state": ["The learned potential PET-MAD, first guess at the structure, which DFT may not use (8 atoms): 13 s on 4 vCPUs (AMD EPYC).", "r²SCAN single point, 3 runs (8 atoms): from 7 s (45 k-points) to 15 s (4×4×4 k-mesh, spin-polarised) on 4 vCPUs (AMD EPYC), summing to 34 s.", "r²SCAN relaxation (8 atoms, 4×4×4 k-mesh, 7 steps): 16 s on 4 vCPUs (AMD EPYC).", "r²SCAN single point with band energies, 2 runs (8 atoms, 4×4×4 k-mesh): 9 s (bands at 15 k-points) and 16 s (bands at 67 k-points) on 4 vCPUs (AMD EPYC).", "r²SCAN+SOC single point with band energies (8 atoms, 45 k-points, bands at 10 k-points): 16 s on 4 vCPUs (AMD EPYC).", "Together these used 6.9 vCPU-minutes."]}}